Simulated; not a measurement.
{"formula": "NaScS2", "space_group": "R-3m", "property": "relaxed structure and formation energy", "method": {"name": "r²SCAN", "program": "dft", "known_error": "On compounds other than oxides and halides in our tests, it missed measured formation enthalpies by 0.06 eV per atom and volumes by 1.6% on average. Its competing phases and elements may have used one too. Put on one zero, their energies agreed within 0.13 meV per atom in nine of ten, but about one magnetic run in fifty ended in another state."}, "notes": ["A learned potential took the relaxation's first steps, and DFT finished it. No distortion of lower symmetry was looked for, except any that an order of spins or orbitals brings, so the crystal may be unstable against one.", "The hull is built from a list of measured and predicted phases of these elements, in the same method. Most of those were relaxed by a learned potential and then loosely by DFT, which in a few left the potential's cell as it was.", "In our tests the cohesive energies of 22 transition metals missed by 0.4 eV per atom on average, and a compound carries its elements' errors in proportion.", "The formation energy is relative to bcc Na, hcp Sc (ferromagnetic in r²SCAN, unlike the real metal; the moments lower that metal by about 40 meV per Sc atom) and orthorhombic S₈.", "Our list of phases has no other structure of this formula, so none was compared.", "The gap in r²SCAN is typically 20 to 30% too narrow, by our tests."], "structure": {"cell": {"a": 3.76, "c": 19.697}, "sites": [["Na", "3a", 0, 0, 0], ["Sc", "3b", 0, 0, 0.5], ["S", "6c", 0, 0, 0.2391]], "relaxed_in": "r²SCAN", "before_relaxation": {"source": "a calculated one from the Materials Project", "space_group": "R-3m", "cell": {"a": 3.759, "c": 19.662}, "sites": [["Na", "3a", 0, 0, 0], ["Sc", "3b", 0, 0, 0.5], ["S", "6c", 0, 0, 0.2395]]}}, "values": {"formation_energy_eV_per_atom": -2.019, "energy_above_hull_meV_per_atom": 0, "cohesive_energy_eV_per_atom": 4.77, "band_gap_eV": 2.06, "gap_is_direct": false, "least_direct_gap_eV": 2.82, "density_g_per_cm3": 2.73, "volume_Å3_per_atom": 20.1, "magnetic_order": "none", "dimensions_of_bonding": 3, "is_polar": false, "nearest_neighbours_Å": {"Sc–S": 2.6, "Na–S": 2.86}, "neighbours": {"Na": "6 S at 2.86 Å [NaS₆ octahedron, angles 82 to 98°]", "Sc": "6 S at 2.60 Å [ScS₆ octahedron]", "S": "3 Sc at 2.60 Å and 3 Na at 2.86 Å"}, "shortest_distances_of_other_pairs_Å": {"Na–Na": 3.76, "Sc–Sc": 3.76, "Na–Sc": 3.94}, "lowest_mixture_of_other_formulas": [{"formula": "Sc2S3", "space_group": "Fddd", "share_of_atoms": 0.625, "formation_energy_eV_per_atom": -2.197, "structure_is_from": "the Materials Project"}, {"formula": "Na2S", "space_group": "Fm-3m", "share_of_atoms": 0.375, "formation_energy_eV_per_atom": -1.274, "structure_is_from": "the Materials Project"}], "energy_above_that_mixture_meV_per_atom": -168}, "notes_on_the_results": {"notes": ["Through its 6 S, Na shares edges with 6 Na and 6 Sc, and corners with 6 Sc. Through its 6 S, Sc shares edges with 6 Na and 6 Sc, and corners with 6 Na.", "The relaxed crystal is itself among the listed phases, one from the Materials Project, and the Materials Project or the COD lists a sample in its space group.", "No moments survive from a start with parallel spins.", "The band gap is indirect, from Γ to the zone-boundary point k = (0, 0.5, 1). The least direct gap lies at Γ. Here k is in the reciprocal axes of the conventional cell."]}, "run_times": {"relaxation_and_ground_state": ["r²SCAN single point, 2 runs (4 atoms): 3 s (108 k-points, spin-polarised) and 3 s (500 k-points) on 4 vCPUs (AMD EPYC).", "r²SCAN relaxation (4 atoms, 108 k-points, 4 steps): 6 s on 4 vCPUs (AMD EPYC).", "r²SCAN single point with band energies, 2 runs (4 atoms, 108 k-points): 4 s (bands at 8 k-points) and 6 s (bands at 88 k-points) on 4 vCPUs (AMD EPYC).", "Together these used 88 vCPU-seconds."]}}